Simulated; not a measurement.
{"property": "binding energies and charge levels of a defect pair", "host": "orthorhombic Si₂N₂O", "formula": "Si2N2O", "space_group": "Cmc2_1", "defect": "P on a site of Si next to an interstitial H", "symbol": "P_Si–H_i", "method": "The defects' values and the gaps are calculated by DFT, and not measured. The main ones are the hybrid HSE06's, with PBE0's and r²SCAN's beside them where those were obtained. The program is the DFT code, a plane-wave PAW code, at 420 eV, with one mean-value k-point in each supercell. In every functional the cell is held at r²SCAN's lattice, and the host's sites and the distances between them are r²SCAN's. At each charge r²SCAN relaxed many starts in the small cell (sites, bonds made or broken, spins and random moves), and the best of those in the main cell. HSE06 then relaxed the best few at the charges that might be stable, with further starts where a carrier might settle on one atom. PBE0, whose gap is wider, relaxed HSE06's lowest states again. Charged cells have Kumagai and Oba's correction (Phys. Rev. B 89, 195205), by our own code, with the static permittivity. Band edges are the perfect crystal's in the same functional, a hybrid's from a coarse mesh plus r²SCAN's change to a fine one, and they aren't shifted to the measured gap. As a check of the size, r²SCAN's lowest structures were relaxed again in the large cell. There is no spin–orbit coupling, dispersion term or vibrational energy. Each run's spin is collinear and fixed. Open shells with no net spin were tried only on dangling bonds in a covalent crystal, or where some moments had turned over by themselves. Holes on separate anions were mostly tried only with parallel spins, so their net spin is undecided.", "known_error": "Against 60 measured levels of pairs, most of them in Si and none a deep one in an oxide, this method's HSE06 missed by 0.09 eV on average and by at most 0.42, so close levels or spins may be in the wrong order, and 14 of the 60 came out metastable or at or beyond a band's edge. Against 18 measured binding energies HSE06 missed by 0.21 eV on average and by at most 0.74, nearly always binding too strongly. Other functionals' values weren't checked against measurements. Levels in wide-gap oxides and nitrides are probably less sure, since they move with the share of exact exchange. The large cell moved about 95% of r²SCAN's levels and bindings by 0.09 eV or less, though it tends to move a layered host's further. Searching 61 defects again, with three times the random moves, found a lower state in HSE06 for 5 of them, by 0.2 to 0.5 eV, and at 7 of 183 stable charges.", "definitions": "The two parts are nearest neighbours of their kinds of site, and an interstitial lies beside its partner or on an atom beside it. A binding energy is the separate parts' energy less the pair's, so it's positive where they attract. At a fixed charge the parts share it in the cheapest way that their counted states allow, which may leave a hole (h⁺) or an electron (e⁻) to the crystal. At a given Fermi level each has its own stable charge, and electrons come and go at that level. A neutral defect is the lowest of its neutral state and its charged ones with their carriers given to the crystal, at the band's edge or self-trapped. Each charge has the lowest sites, shape and spin that were found for it, so a level may join states on unlike sites. Levels are thermodynamic. Stable charges, structures and unlabelled values are HSE06's. A level at or just beyond an edge is of a localised state, and may lie inside the real gap, above all where HSE06's is too narrow. Another functional's values are for the same charges, from its own valence band, and may lie outside its own gap. They're left out where no such state was obtained in it, or its lowest isn't counted. A state isn't counted if a carrier has over 30% of its weight spread on the far half of the atoms, so shallow, hydrogen-like levels are missing, and such a donor or acceptor shows as charged across the gap. Nor is one in which the host breaks down at an extreme charge, by joining its anions with more holes than the parts bring or by further atoms leaving their sites, though most that have a milder charge's shape do count, as do most pairs with v_O at +2. Such states weren't searched in full. A state's energy is its cell's less the perfect cell's, with its electrons exchanged at the valence band's top and no reservoir for its atoms. Its nearest atoms are in Å from its middle. An atom's moment is the spin in its share of the cell, which can be a neighbour's dangling bond's. A small v is a vacancy.", "notes_with_values_in_HSE06_unless_they_name_another_method": ["Some of these results are doubtful; see the notes after them."], "band_gap_eV": {"HSE06": 6.61, "PBE0": 7.36, "r2SCAN": 5.61}, "binding_energies": {"at_fixed_charge": [{"reaction": "P_Si(+1) + H_i(+1) → P_Si–H_i(+2)", "binding_eV": {"HSE06": -0.97, "PBE0": -0.97, "r2SCAN": -1.0, "r2SCAN_in_the_large_cell": -0.99}}, {"reaction": "P_Si(+1) + H_i(-1) → P_Si–H_i(0)", "binding_eV": {"HSE06": 1.46, "PBE0": 1.46, "r2SCAN": 1.44, "r2SCAN_in_the_large_cell": 1.45}}, {"reaction": "P_Si(-1) + H_i(-1) → P_Si–H_i(-2)", "binding_eV": {"HSE06": 0.33, "PBE0": 0.33, "r2SCAN": 0.29, "r2SCAN_in_the_large_cell": 0.3}}, {"reaction": "P_Si(-3) + H_i(-1) → P_Si–H_i(-4)", "binding_eV": {"HSE06": -0.18, "PBE0": -0.18, "r2SCAN": -0.27, "r2SCAN_in_the_large_cell": -0.37}}], "by_fermi_level_in_HSE06": [{"fermi_level": "the valence band's top", "reaction": "P_Si(+1) + H_i(+1) → P_Si–H_i(+2)", "binding_eV": {"HSE06": -0.97}}, {"fermi_level": "mid-gap", "reaction": "P_Si(+1) + H_i(+1) + 2 e⁻ → P_Si–H_i(0)", "binding_eV": {"HSE06": 0.42}}, {"fermi_level": "the conduction band's bottom", "reaction": "P_Si(-3) + H_i(-1) → P_Si–H_i(-4)", "binding_eV": {"HSE06": -0.18}}], "between_neutral_defects_in_HSE06": {"binding_eV": {"HSE06": 3.63}, "with_their_carriers_in_the_crystal": []}}, "stable_charges_in_HSE06": [2, 0, -2, -4], "charge_transition_levels": [{"transition": "(+2/0)", "above_valence_band_eV": {"HSE06": 2.61, "PBE0": 3.0, "r2SCAN": 1.89, "r2SCAN_in_the_large_cell": 1.88}, "below_conduction_band_in_HSE06_eV": 4.0}, {"transition": "(0/-2)", "above_valence_band_eV": {"HSE06": 5.25, "PBE0": 5.64, "r2SCAN": 4.54, "r2SCAN_in_the_large_cell": 4.55}, "below_conduction_band_in_HSE06_eV": 1.36}, {"transition": "(-2/-4)", "above_valence_band_eV": {"HSE06": 6.27, "PBE0": 6.66, "r2SCAN": 5.57, "r2SCAN_in_the_large_cell": 5.6}, "below_conduction_band_in_HSE06_eV": 0.34}], "levels_of_metastable_charges_between": [{"transition": "(+2/+1)", "above_valence_band_eV": {"HSE06": 3.43, "r2SCAN": 2.58}, "below_conduction_band_in_HSE06_eV": 3.18}, {"transition": "(+1/0)", "above_valence_band_eV": {"HSE06": 1.79, "r2SCAN": 1.2}, "below_conduction_band_in_HSE06_eV": 4.82}, {"transition": "(0/-1)", "above_valence_band_eV": {"HSE06": 5.58, "r2SCAN": 4.82}, "below_conduction_band_in_HSE06_eV": 1.03}, {"transition": "(-1/-2)", "above_valence_band_eV": {"HSE06": 4.92, "r2SCAN": 4.26}, "below_conduction_band_in_HSE06_eV": 1.68}, {"transition": "(-3/-4)", "above_valence_band_eV": {"HSE06": 5.78, "r2SCAN": 5.19}, "below_conduction_band_in_HSE06_eV": 0.83}], "parts_alone": {"P_Si": {"stable_charges_in_HSE06": [1, -1, -3], "charge_transition_levels": [{"transition": "(+1/-1)", "above_valence_band_eV": {"HSE06": 4.68, "PBE0": 5.07, "r2SCAN": 3.96, "r2SCAN_in_the_large_cell": 3.97}, "below_conduction_band_in_HSE06_eV": 1.92}, {"transition": "(-1/-3)", "above_valence_band_eV": {"HSE06": 6.01, "PBE0": 6.41, "r2SCAN": 5.29, "r2SCAN_in_the_large_cell": 5.27}, "below_conduction_band_in_HSE06_eV": 0.59}], "levels_of_metastable_charges_between": [{"transition": "(+1/0)", "above_valence_band_eV": {"HSE06": 5.4, "r2SCAN": 4.61}, "below_conduction_band_in_HSE06_eV": 1.21}, {"transition": "(0/-1)", "above_valence_band_eV": {"HSE06": 3.97, "r2SCAN": 3.32}, "below_conduction_band_in_HSE06_eV": 2.64}, {"transition": "(-1/-2)", "above_valence_band_eV": {"HSE06": 6.38, "PBE0": 6.76, "r2SCAN": 5.57, "r2SCAN_in_the_large_cell": 5.59}, "below_conduction_band_in_HSE06_eV": 0.23}, {"transition": "(-2/-3)", "above_valence_band_eV": {"HSE06": 5.65, "PBE0": 6.05, "r2SCAN": 5.0, "r2SCAN_in_the_large_cell": 4.95}, "below_conduction_band_in_HSE06_eV": 0.95}]}, "H_i": {"stable_charges_in_HSE06": [1, -1], "charge_transition_levels": [{"transition": "(+1/-1)", "above_valence_band_eV": {"HSE06": 3.82, "PBE0": 4.21, "r2SCAN": 3.11, "r2SCAN_in_the_large_cell": 3.1}, "below_conduction_band_in_HSE06_eV": 2.78}], "levels_of_metastable_charges_between": [{"transition": "(+1/0)", "above_valence_band_eV": {"HSE06": 4.41, "r2SCAN": 3.59}, "below_conduction_band_in_HSE06_eV": 2.19}, {"transition": "(0/-1)", "above_valence_band_eV": {"HSE06": 3.23, "r2SCAN": 2.62}, "below_conduction_band_in_HSE06_eV": 3.38}]}}, "states": [{"method": "HSE06", "charge": 2, "stable_for_fermi_levels_eV": [0.0, 2.61], "net_spin_μB": 0, "structure": "One P lies on a 4-fold site of Si, with 1 O at 1.55 Å and 3 N at 1.62 to 1.65 Å. One H lies between the sites, with 1 N at 1.03 Å. Those two atoms are 2.63 Å apart.", "energy_eV": {"HSE06": -136.969}, "of_which_Kumagai_Oba_correction_eV": 1.089, "nearest_atoms": ["P 0.17 1.09 0.71", "H -0.17 -1.09 -0.71", "N 0.78 -1.46 -0.92", "O -1.34 0.76 0.87", "N 0.51 2.51 1.44", "N 0.54 1.22 -0.89", "N 1.00 -0.13 1.43", "O -1.46 -2.51 -1.51", "Si 0.07 -2.92 -1.80", "Si 1.45 0.02 -1.77", "Si 1.40 -1.70 0.76"], "next_state_found": {"method": "HSE06", "higher_by_eV": {"HSE06": 0.19}, "net_spin_μB": 0, "structure": "One H lies between the sites, with 1 N at 1.03 Å. One P lies on a 4-fold site of Si, with 1 O at 1.53 Å and 3 N at 1.61 to 1.76 Å. Those two atoms are 2.19 Å apart."}}, {"method": "HSE06", "charge": 1, "stable_for_fermi_levels_eV": null, "net_spin_μB": 1, "structure": "One P lies on a 4-fold site of Si, with 1 O at 1.55 Å and 3 N at 1.63 to 1.64 Å. One H lies between the sites, with 3 O at 2.40 to 2.82 Å, 3 N at 2.52 to 2.84 Å and 1 Si at 2.82 Å. Those two atoms are 3.09 Å apart. Its largest moments, in μB, are 0.85 on H.", "energy_eV": {"HSE06": -133.537}, "of_which_Kumagai_Oba_correction_eV": 0.276}, {"method": "HSE06", "charge": 0, "stable_for_fermi_levels_eV": [2.61, 5.25], "net_spin_μB": 0, "structure": "One H lies between the sites, with 1 P at 1.42 Å, 1 O at 2.07 Å and 3 N at 2.20 to 2.32 Å. One P lies 0.32 Å from a 4-fold site of Si, with 1 H at 1.42 Å, 1 O at 1.60 Å and 3 N at 1.69 to 1.88 Å. Those two atoms are 1.42 Å apart.", "energy_eV": {"HSE06": -131.749}, "of_which_Kumagai_Oba_correction_eV": 0, "nearest_atoms": ["H -0.29 -0.58 -0.28", "P 0.29 0.58 0.28", "O -1.17 0.89 0.88", "N 1.38 -0.38 1.15", "N 0.86 1.02 -1.26", "N 0.84 2.20 1.07", "N 1.43 -1.77 -1.31"], "next_state_found": {"method": "HSE06", "higher_by_eV": {"HSE06": 0.23}, "net_spin_μB": 0, "structure": "One P lies on a 4-fold site of Si, with 1 H at 1.44 Å, 1 O at 1.61 Å and 3 N at 1.70 to 1.82 Å. One H lies between the sites, with 1 P at 1.44 Å, 1 O at 2.03 Å, 3 N at 2.14 to 2.22 Å and 1 Si at 2.15 Å. Those two atoms are 1.44 Å apart."}}, {"method": "HSE06", "charge": -1, "stable_for_fermi_levels_eV": null, "net_spin_μB": 1, "structure": "One P lies between the sites, with 1 O at 1.63 Å and 1 N at 1.75 Å. One H lies between the sites, with 1 N at 1.03 Å. A 4-fold site of Si is empty, 1.71 Å from the P and 1.04 Å from the H. Those two atoms are 2.75 Å apart. Its largest moments, in μB, are 0.66 on P.", "energy_eV": {"HSE06": -126.171}, "of_which_Kumagai_Oba_correction_eV": 0.249}, {"method": "HSE06", "charge": -2, "stable_for_fermi_levels_eV": [5.25, 6.27], "net_spin_μB": 0, "structure": "One P lies between the sites, with 2 N at 1.77 to 1.80 Å and 1 Si at 2.28 Å. One H lies between the sites, with 1 N at 1.07 Å. A 4-fold site of Si is empty, 2.04 Å from the P and 1.13 Å from the H. Those two atoms are 2.92 Å apart.", "energy_eV": {"HSE06": -121.246}, "of_which_Kumagai_Oba_correction_eV": 1.015, "nearest_atoms": ["P 1.43 0.22 0.76", "H -0.94 -0.19 -0.89", "N -0.31 0.06 -1.71", "O -2.06 -0.45 0.29", "N 0.63 -1.36 0.94", "N 0.13 1.46 0.92", "Si 0.93 -1.05 2.59", "Si -0.54 1.62 -2.30", "Si 0.74 -1.12 -2.30"], "next_state_found": {"method": "HSE06", "higher_by_eV": {"HSE06": 0.19}, "net_spin_μB": 0, "structure": "One H lies between the sites, with 1 P at 1.41 Å, 2 O at 2.28 to 2.30 Å, 3 N at 2.34 to 2.63 Å and 1 Si at 2.48 Å. One P lies between the sites, with 1 H at 1.41 Å, 1 O at 1.60 Å and 1 N at 1.73 Å. A 4-fold site of Si is empty, 2.50 Å from the H and 1.96 Å from the P. Those two atoms are 1.41 Å apart."}}, {"method": "HSE06", "charge": -3, "stable_for_fermi_levels_eV": null, "net_spin_μB": 1, "structure": "One P lies between the sites, with 1 N at 1.74 Å and 1 Si at 2.32 Å. One H lies between the sites, with 1 N at 1.05 Å. A 4-fold site of Si is empty, 2.20 Å from the P and 1.20 Å from the H. Those two atoms are 2.83 Å apart. Its largest moments, in μB, are 0.62 on P.", "energy_eV": {"HSE06": -114.495}, "of_which_Kumagai_Oba_correction_eV": 2.268}, {"method": "HSE06", "charge": -4, "stable_for_fermi_levels_eV": [6.27, 6.61], "net_spin_μB": 0, "structure": "One P lies between the sites, with 1 N at 1.79 Å and 2 Si at 2.25 to 2.52 Å. One H lies between the sites, with 1 N at 1.04 Å. A 4-fold site of Si is empty, 2.58 Å from the P and 1.11 Å from the H. Those two atoms are 3.03 Å apart.", "energy_eV": {"HSE06": -108.713}, "of_which_Kumagai_Oba_correction_eV": 3.843, "nearest_atoms": ["P 1.80 -0.37 0.14", "H -1.11 0.13 -0.58", "N -0.65 0.32 -1.49", "O -2.27 -0.28 0.71", "N 0.65 -1.17 1.26", "N -0.30 1.84 1.19", "Si 0.68 -0.78 -1.78", "Si -0.76 1.91 -1.98", "O 2.22 -0.36 -2.39"]}], "search": {"charges_tried": [-6, -5, -4, -3, -2, -1, 0, 1, 2], "r2SCAN_relaxations_in_the_small_cell": 638, "r2SCAN_relaxations_in_the_main_cell": 78, "HSE06_relaxations": 38}, "host_crystal": {"lattice": "relaxed in r²SCAN", "primitive_cell_Å": ["0.0000 0.0000 4.8561", "4.4422 2.7507 0.0000", "-4.4422 2.7507 0.0000"], "atoms_Å": ["Si -2.8714 3.5795 4.8557", "Si 2.8714 1.9219 2.4276", "Si 2.8714 3.5795 4.8557", "Si -2.8714 1.9219 2.4276", "O 0.0000 1.1598 0.2482", "O 0.0000 4.3416 2.6763", "N -2.5025 3.4336 3.1812", "N 2.5025 2.0679 0.7531", "N 2.5025 3.4336 3.1812", "N -2.5025 2.0679 0.7531"], "static_permittivity_in_r2SCAN_xx_yy_zz": [5.3, 6.1, 6.4], "supercells": {"small": {"atoms": 80, "nearest_image_Å": 10.4}, "main": {"atoms": 160, "nearest_image_Å": 13.5, "matrix": [[-2, 2, 1], [-2, -2, -1], [0, -2, 1]], "k_point": [0.23, 0.27, -0.25]}, "large": {"atoms": 320, "nearest_image_Å": 17.2}}}, "notes_on_the_results": {"notes_with_values_in_HSE06_unless_they_name_another_method": ["P_Si–H_i(+2) was, in r²SCAN, 0.52 eV lower with its parts further apart, which isn't counted.", "P_Si–H_i(-4) has more electrons than such parts usually hold, near the conduction band, so some may be the host's own.", "P_Si–H_i(-4) has a charge correction of 3.8 eV, so its energy is less sure.", "P_Si–H_i(-4) fits a point charge poorly, so its correction may be off by 0.2 eV, by a rough estimate.", "P_Si–H_i(-4) has a state in which atoms of the host have left their sites, which isn't counted, whether the host or a guest holds the further electrons. It would lie under the more positive charges for a Fermi level above 6.23 eV. The state that is given lies 0.07 eV above it.", "P_Si(-3) has more electrons than such parts usually hold, near the conduction band, so some may be the host's own.", "P_Si(-5) has a state in which atoms of the host have left their sites, which isn't counted, whether the host or a guest holds the further electrons. It would lie under the more positive charges for a Fermi level above 6.44 eV.", "H_i(-3) has a state in which atoms of the host have left their sites to take the further electrons, which isn't counted. It would lie under the more positive charges for a Fermi level above 6.51 eV."]}, "run_times": ["search of many r²SCAN relaxations, four at a time, in the small cell, 13 runs (80 to 81 atoms): 855 to 2,259 s each on 16 vCPUs (AMD EPYC).", "r²SCAN relaxation, in the main cell, 79 runs: 28 to 445 s each on 8 vCPUs (AMD EPYC, Intel Xeon).", "HSE06 band edges, in the primitive cell (10 atoms): 25 s on 32 vCPUs (AMD EPYC).", "r²SCAN band edges, in the primitive cell, 2 runs (10 atoms): 5 to 22 s each on 32 vCPUs (AMD EPYC).", "HSE06 relaxation, in the main cell, 39 runs: 6 to 18 s each on one H100.", "r²SCAN relaxation, in the large cell, 5 runs: 4 to 7 s each on one H100.", "PBE0 relaxation, in the main cell, 5 runs: 5 to 6 s each on one H100.", "PBE0 band edges, in the primitive cell (10 atoms): 18 s on 32 vCPUs (AMD EPYC)."]}